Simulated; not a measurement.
{"material": "amorphous SiO₂/largely crystalline HfO₂ with an oxide layer of 75% Tc and 25% Te", "family": "dipole layers between amorphous silica and largely crystalline hafnia", "design": {"dopant": "Te", "codopant": "Tc", "share": 75}, "added_cations_1e14_per_cm2": {"Tc": 5.44, "Te": 1.81}, "method": "Learned potentials made this structure. NEP89 quenched the two films, and PET-MAD relaxed them, and then, with every mass set to 25 u, melted the middle of the stack at 5000 K, held it at 3200 K for 4.5 ps, cooled it to 1400 K in 9 ps and then to 100 K, and relaxed it. r²SCAN at 500 eV (PAW, Γ point, dipole correction) then relaxed it for up to 12 steps, towards 0.12 eV/Å. Atoms tagged 0 stayed where the potentials put them, and those tagged 2 moved as one body. The undoped stacks' and crystalline oxides' values were calculated beforehand in the DFT code, with the same PAW files. A threshold shift is the vacuum step of a blank, which is the same stack with a layer of HfO₂, less this stack's. In trials with Tc alone, no chain of bonds joined the silica to the hafnia in 8 of 11 cells. The shift of such a cell is that of two separate faces with the oxide between them, and not of a bonded gate stack.", "check_against_measurements": "This method missed its check: for six elements, differences between mean shifts were 0.32 V off, where 0.25 was allowed and predicting no change gives 0.44. That supports a large change's direction, and not its size. The other quantities are unchecked. No measured shift was compared for Tc. No measured shift was compared for Te.", "limits": "There is no silicon channel, gate metal or fixed charge, and the layer was put at the interface by hand. The potentials have no explicit long-range electrostatics. PET-MAD's energies favour large dipoles more than r²SCAN's do, so it probably exaggerates differences between layers. The slab's free faces can set its gap. The melt's height is fixed by an assumed volume for each oxide, which the added thickness mostly repeats.", "note": "This is one small glass. Its step scatters from glass to glass by 0.6 to 1.2 V, depending on the layer, so only the mean of many is a prediction. A state's shares are as the DFT code divides it among the atoms, and another division would give other shares.", "zero_of_the_shifts": "The blank only adds HfO₂ to HfO₂, which should shift nothing, yet its vacuum step lies 0.26 ± 0.05 V from that of the stack with no layer, for an unknown cause. So the zero of these shifts is unsure by about that much, and those from the blank were mostly more negative than the measured ones.", "r2SCAN": {"vacuum_step_hafnia_less_silica_eV": -0.76, "slab_gap_eV": 0.492, "highest_filled_state_shares": {"Si": 0.0, "O": 0.95, "Hf": 0.05, "Te": 0.0, "Tc": 0.0}, "lowest_empty_state_shares": {"Si": 0.01, "O": 0.51, "Hf": 0.0, "Te": 0.0, "Tc": 0.48}, "threshold_shift_V": -1.024, "largest_force_left_eV_per_angstrom": 0.119, "dopants": {"Tc": {"effective_coordination_number": 3.83, "oxygen_bond_angstrom": 1.712, "share_of_its_oxygens_on_Si": 0.13, "share_of_its_oxygens_on_Hf": 0.22}, "Te": {"effective_coordination_number": 3.37, "oxygen_bond_angstrom": 1.927, "share_of_its_oxygens_on_Si": 0.57, "share_of_its_oxygens_on_Hf": 0.43}}, "Si_O_Si_bridges": 45, "oxygens_on_one_Si": 7, "O_O_bonds": 0}, "structure_from_the_learned_potentials": {"cell_angstrom": [10.5, 10.5, 32.0], "elements": "Si Si Si O O Si O Si O O O O O Si O Si O Si O O O Si O O Si O O O O O Si Si Si O Si Si O Si O O O O Si O Si O O O O O Si Si O O O Si Si O O O Si O O Si O O O O O O O O O O Hf O Hf Hf Hf O O Hf O O O O O O Hf Hf O Hf Hf O O Hf Hf O O Hf Hf Hf O O O Hf O Hf O Hf Hf O O O O O Hf O O Hf O O O O O O O O O O Hf O O O O O Hf O O Hf O O O Hf O O Te O O Tc Tc O Tc Tc O O O O Tc O O O Te O O O Tc O O O O O O O O O O", "tags": "011111111000010101011101111100100011001111100111110000000001000010010111211122221121122112212122121221212111221211121122111121211211222121222221111111111111111111111111111111111", "positions_angstrom": [[6.223, 4.49, 6.617], [5.462, 4.655, 9.349], [8.452, 2.591, 10.86], [3.137, 2.096, 11.968], [8.381, 7.042, 11.199], [1.56, 5.694, 10.719], [1.042, 4.949, 9.372], [9.847, 7.231, 11.935], [0.282, 5.925, 11.71], [4.187, 0.811, 5.966], [7.568, 8.087, 6.068], [6.368, 3.982, 8.145], [7.666, 4.291, 5.869], [6.493, 4.017, 12.698], [9.73, 7.758, 7.549], [3.446, 0.446, 11.766], [4.166, 2.169, 8.161], [5.761, 9.043, 11.746], [9.373, 4.705, 7.803], [6.883, 2.861, 13.772], [1.044, 6.305, 16.503], [0.18, 3.186, 15.087], [4.89, 8.663, 6.421], [9.094, 7.252, 13.425], [7.631, 6.934, 12.675], [4.489, 5.956, 8.88], [6.365, 5.727, 10.237], [6.846, 9.881, 10.891], [3.679, 10.112, 8.26], [10.27, 10.38, 7.277], [7.376, 10.497, 9.48], [9.988, 9.17, 8.291], [6.169, 7.696, 6.877], [6.127, 0.39, 8.442], [5.554, 7.016, 9.594], [3.751, 3.56, 11.579], [9.416, 6.224, 5.52], [9.2, 7.764, 6.014], [9.602, 3.422, 10.116], [2.603, 4.713, 11.494], [9.107, 3.581, 14.818], [0.129, 8.545, 11.4], [1.467, 8.709, 10.45], [8.571, 9.499, 8.968], [10.389, 3.931, 8.816], [5.001, 8.034, 10.712], [8.052, 1.417, 9.853], [7.182, 3.493, 11.298], [2.141, 7.206, 10.43], [6.527, 8.119, 12.851], [9.216, 4.729, 6.173], [3.746, 9.859, 6.64], [6.428, 7.874, 8.5], [5.076, 3.48, 6.011], [2.205, 9.547, 6.099], [0.645, 10.102, 5.943], [0.906, 2.618, 6.274], [0.977, 9.071, 8.911], [0.717, 1.18, 5.472], [4.582, 3.602, 10.178], [3.995, 2.358, 6.54], [5.842, 6.102, 6.579], [2.51, 2.918, 6.148], [4.596, 0.791, 8.923], [4.454, 0.767, 10.478], [0.59, 2.769, 7.894], [10.373, 3.712, 5.597], [2.352, 9.919, 11.07], [10.183, 8.895, 5.248], [7.027, 5.497, 13.086], [1.438, 7.204, 13.92], [4.874, 4.022, 12.662], [9.695, 4.624, 24.929], [6.123, 0.79, 21.171], [7.755, 4.688, 21.158], [6.081, 5.996, 21.197], [0.946, 0.489, 25.222], [6.195, 8.398, 26.319], [2.691, 3.151, 26.322], [6.195, 9.872, 24.93], [4.412, 0.726, 23.082], [9.659, 2.244, 22.597], [6.194, 1.899, 24.737], [0.98, 0.743, 23.088], [8.041, 8.568, 22.731], [4.443, 1.854, 26.695], [0.945, 1.86, 26.695], [2.687, 8.806, 21.061], [6.154, 2.169, 22.633], [9.695, 3.153, 26.322], [2.696, 9.874, 24.936], [9.711, 7.383, 22.648], [6.192, 3.15, 26.321], [2.864, 8.176, 17.754], [0.945, 7.108, 26.695], [9.698, 8.402, 26.324], [4.435, 9.979, 21.425], [2.695, 1.902, 24.736], [7.909, 0.768, 23.066], [4.444, 0.488, 25.221], [4.442, 5.736, 25.215], [7.836, 10.11, 21.357], [6.198, 7.148, 24.733], [4.419, 6.019, 23.107], [7.941, 1.855, 26.693], [1.003, 10.092, 21.395], [0.85, 8.587, 22.766], [2.702, 2.143, 22.636], [7.946, 7.105, 26.688], [0.944, 5.741, 25.219], [6.213, 7.418, 22.56], [0.941, 4.302, 26.748], [1.222, 4.29, 14.501], [9.7, 3.834, 21.114], [2.75, 6.012, 21.167], [4.443, 4.296, 26.743], [1.078, 4.702, 21.435], [0.937, 5.982, 23.117], [9.701, 1.904, 24.738], [2.696, 8.4, 26.322], [4.45, 8.521, 22.854], [6.089, 3.502, 21.08], [7.813, 0.078, 19.228], [9.714, 0.753, 21.199], [7.943, 4.297, 26.744], [7.9, 3.281, 22.757], [9.697, 9.874, 24.935], [8.087, 5.996, 22.89], [1.144, 4.601, 19.138], [6.194, 4.621, 24.93], [2.695, 7.406, 22.588], [0.945, 3.254, 22.883], [4.446, 7.103, 26.688], [2.694, 7.151, 24.735], [9.705, 7.154, 24.736], [1.252, 9.987, 19.001], [7.944, 5.736, 25.217], [0.021, 6.462, 20.939], [2.692, 4.624, 24.933], [7.944, 0.486, 25.222], [4.447, 9.544, 26.746], [7.943, 9.546, 26.747], [0.947, 9.55, 26.752], [4.407, 4.732, 21.441], [2.649, 0.25, 13.512], [0.138, 1.708, 14.485], [8.538, 1.858, 14.063], [2.759, 0.112, 16.478], [2.167, 2.017, 18.624], [5.923, 4.091, 18.209], [1.803, 5.988, 15.024], [8.219, 6.414, 19.805], [1.708, 3.485, 17.95], [3.683, 10.334, 14.872], [3.459, 5.986, 15.226], [0.397, 3.173, 16.736], [4.078, 8.71, 14.955], [4.084, 10.206, 19.099], [7.76, 9.916, 17.632], [4.669, 9.998, 12.509], [5.032, 0.82, 14.954], [3.01, 4.077, 17.082], [9.766, 7.28, 19.346], [4.633, 4.731, 19.217], [2.714, 3.508, 21.084], [6.172, 8.829, 21.044], [2.733, 9.794, 18.133], [7.48, 4.102, 19.01], [9.602, 8.765, 20.609], [8.62, 0.428, 16.573], [8.545, 8.368, 17.731], [9.112, 2.002, 12.244], [2.675, 0.772, 21.159], [6.035, 5.034, 16.822], [5.558, 2.507, 17.733], [6.175, 9.719, 17.094], [4.419, 3.286, 22.937]]}, "structure_after_r2SCAN": {"cell_angstrom": [10.5, 10.5, 32.0], "elements": "Si Si Si O O Si O Si O O O O O Si O Si O Si O O O Si O O Si O O O O O Si Si Si O Si Si O Si O O O O Si O Si O O O O O Si Si O O O Si Si O O O Si O O Si O O O O O O O O O O Hf O Hf Hf Hf O O Hf O O O O O O Hf Hf O Hf Hf O O Hf Hf O O Hf Hf Hf O O O Hf O Hf O Hf Hf O O O O O Hf O O Hf O O O O O O O O O O Hf O O O O O Hf O O Hf O O O Hf O O Te O O Tc Tc O Tc Tc O O O O Tc O O O Te O O O Tc O O O O O O O O O O", "tags": "011111111000010101011101111100100011001111100111110000000001000010010111211122221121122112212122121221212111221211121122111121211211222121222221111111111111111111111111111111111", "positions_angstrom": [[6.223, 4.49, 6.617], [5.491, 4.647, 9.361], [8.489, 2.577, 10.882], [3.15, 2.091, 11.949], [8.439, 6.986, 11.198], [1.615, 5.678, 10.706], [1.066, 4.927, 9.376], [9.903, 7.19, 11.933], [0.355, 5.899, 11.722], [4.187, 0.811, 5.966], [7.568, 8.087, 6.068], [6.368, 3.982, 8.145], [7.666, 4.291, 5.869], [6.566, 3.982, 12.755], [9.73, 7.758, 7.549], [3.459, 0.446, 11.762], [4.166, 2.169, 8.161], [5.826, 8.997, 11.718], [9.373, 4.705, 7.803], [7.054, 2.892, 13.846], [1.69, 6.218, 16.384], [0.436, 3.125, 15.009], [4.89, 8.663, 6.421], [9.157, 7.222, 13.419], [7.696, 6.902, 12.678], [4.5, 5.932, 8.899], [6.409, 5.722, 10.224], [6.866, 9.872, 10.874], [3.679, 10.112, 8.26], [10.27, 10.38, 7.277], [7.386, 10.508, 9.468], [9.988, 9.17, 8.291], [6.169, 7.696, 6.877], [6.127, 0.39, 8.442], [5.574, 6.994, 9.586], [3.812, 3.546, 11.593], [9.416, 6.224, 5.52], [9.2, 7.764, 6.014], [9.617, 3.418, 10.118], [2.691, 4.729, 11.489], [9.362, 3.565, 14.838], [0.165, 8.516, 11.405], [1.488, 8.695, 10.442], [8.571, 9.499, 8.968], [10.389, 3.931, 8.816], [5.023, 8.004, 10.715], [8.055, 1.42, 9.868], [7.228, 3.478, 11.339], [2.169, 7.198, 10.398], [6.603, 8.103, 12.826], [9.216, 4.729, 6.173], [3.746, 9.859, 6.64], [6.428, 7.874, 8.5], [5.076, 3.48, 6.011], [2.205, 9.547, 6.099], [0.645, 10.102, 5.943], [0.906, 2.618, 6.274], [0.977, 9.071, 8.911], [0.717, 1.18, 5.472], [4.652, 3.574, 10.202], [3.995, 2.358, 6.54], [5.842, 6.102, 6.579], [2.51, 2.918, 6.148], [4.596, 0.791, 8.923], [4.475, 0.735, 10.484], [0.59, 2.769, 7.894], [10.373, 3.712, 5.597], [2.364, 9.9, 11.11], [10.183, 8.895, 5.248], [7.053, 5.491, 13.098], [1.787, 7.1, 13.788], [4.942, 3.928, 12.701], [10.269, 4.459, 24.884], [6.697, 0.615, 21.135], [8.321, 4.522, 21.126], [6.648, 5.823, 21.154], [1.52, 0.324, 25.177], [6.769, 8.232, 26.274], [3.265, 2.985, 26.276], [6.769, 9.706, 24.884], [4.976, 0.57, 23.034], [10.226, 2.079, 22.554], [6.768, 1.733, 24.691], [1.55, 0.576, 23.031], [8.645, 8.402, 22.653], [5.017, 1.689, 26.649], [1.518, 1.694, 26.649], [3.263, 8.633, 21.012], [6.725, 2.002, 22.587], [10.268, 2.987, 26.276], [3.27, 9.709, 24.89], [10.284, 7.2, 22.626], [6.765, 2.984, 26.276], [3.652, 7.907, 17.746], [1.518, 6.942, 26.65], [10.272, 8.236, 26.278], [5.008, 9.808, 21.411], [3.269, 1.736, 24.691], [8.494, 0.609, 23.008], [5.018, 0.322, 25.176], [5.016, 5.57, 25.169], [8.407, 9.943, 21.304], [6.772, 6.982, 24.687], [4.988, 5.859, 23.048], [8.514, 1.689, 26.647], [1.568, 9.928, 21.359], [1.408, 8.417, 22.706], [3.27, 1.974, 22.586], [8.519, 6.939, 26.643], [1.518, 5.575, 25.173], [6.784, 7.244, 22.518], [1.514, 4.136, 26.702], [1.474, 4.216, 14.36], [10.272, 3.678, 21.065], [3.319, 5.845, 21.111], [5.017, 4.13, 26.697], [1.647, 4.526, 21.393], [1.507, 5.814, 23.058], [10.274, 1.738, 24.692], [3.269, 8.234, 26.276], [5.017, 8.356, 22.823], [6.665, 3.324, 21.012], [8.296, -0.177, 19.162], [10.29, 0.602, 21.135], [8.517, 4.131, 26.698], [8.466, 3.126, 22.711], [10.271, 9.708, 24.889], [8.656, 5.832, 22.846], [1.68, 4.43, 19.044], [6.768, 4.456, 24.884], [3.264, 7.232, 22.54], [1.514, 3.09, 22.841], [5.02, 6.937, 26.643], [3.267, 6.986, 24.689], [10.279, 6.988, 24.69], [1.926, 9.713, 18.856], [8.517, 5.571, 25.172], [0.608, 6.309, 20.859], [3.265, 4.458, 24.887], [8.518, 0.32, 25.176], [5.02, 9.379, 26.701], [8.517, 9.38, 26.702], [1.521, 9.384, 26.706], [4.973, 4.563, 21.387], [2.874, 0.257, 13.582], [0.333, 1.671, 14.362], [8.715, 1.873, 14.089], [3.369, -0.15, 16.399], [2.586, 1.851, 18.47], [6.504, 3.72, 18.27], [2.227, 5.851, 14.826], [8.762, 6.333, 19.814], [2.167, 3.334, 17.818], [4.1, 10.118, 14.673], [3.89, 5.725, 14.812], [0.81, 3.098, 16.63], [4.353, 8.47, 14.676], [4.694, 10.058, 19.054], [8.201, 9.738, 17.538], [4.725, 9.957, 12.502], [5.532, 0.468, 14.768], [3.476, 3.913, 16.955], [10.326, 7.118, 19.312], [5.2, 4.502, 19.149], [3.269, 3.335, 21.024], [6.737, 8.654, 21.019], [3.426, 9.524, 18.066], [8.094, 3.948, 18.98], [10.216, 8.644, 20.484], [8.867, 0.41, 16.502], [9.16, 8.298, 17.499], [9.18, 1.984, 12.241], [3.236, 0.603, 21.094], [6.554, 4.396, 16.734], [6.178, 2.069, 18.066], [6.612, 9.386, 17.071], [4.988, 3.126, 22.874]]}, "run_times": ["melt and quench of 2 cells with the learned potential PET-MAD, 64 runs (177 atoms): 2,347 to 5,969 s each on 4 vCPUs (AMD EPYC, Intel Xeon).", "r²SCAN relaxation, 125 runs (177 atoms): 145 to 1,381 s each on 16 vCPUs (AMD EPYC, Intel Xeon).", "HSE06 single point, 3 runs (177 atoms): 746 to 1,164 s each on 16 vCPUs (AMD EPYC)."]}